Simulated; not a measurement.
{"formula": "Mn2FeRh9", "space_group": "P4/mmm", "property": "electric field gradients and quadrupole couplings", "method": {"name": "r²SCAN", "program": "dft", "known_error": "In our tests on 74 crystals, none a known magnet or with a U, 83 quadrupole couplings lay typically 10% from the measured ones, but small ones can be far off, and in four salts with nearly degenerate d orbitals Fe's Mössbauer splittings were mostly 1.6 to 3 times too large."}, "notes": ["The gradients are for atoms at rest. Vzz is the tensor's principal value of largest size. A coupling is the size of eQVzz/h, for the isotope's tabulated quadrupole moment Q (Stone, IAEA, INDC(NDS)-0833, 2021). A site's number counts its element's sites in the structure's order.", "The gradients are those of the magnetic state, whose order, uneven filling of the orbitals or slight distortion can give a site a gradient or an asymmetry that the structure's symmetry forbids. Where it makes a site's atoms differ, the largest is given. An NQR line leaves out the hyperfine field of that order, which would split it.", "The remaining notes are on the crystal's structure and ground state.", "r²SCAN puts the magnetic metals Cr, Fe and Co too low in energy beside many of their compounds, so one that has been made can seem unstable, most of all where that element is among its competing phases.", "r²SCAN can give a metal moments that are too large, or that the real one lacks, and can choose the wrong order."], "caution": "Some of these results are doubtful; see the notes after them.", "structure": {"cell": {"a": 3.786, "c": 11.412}, "sites": [["Mn", "2g", 0, 0, 0.3325], ["Fe", "1a", 0, 0, 0], ["Rh", "1c", 0.5, 0.5, 0], ["Rh", "2e", 0, 0.5, 0.5], ["Rh", "2h", 0.5, 0.5, 0.3325], ["Rh", "4i", 0, 0.5, 0.1641]], "relaxed_in": "r²SCAN", "starting_structure": "a calculated one from the Alexandria database"}, "values": {"sites": {"Mn": {"Vzz_1e21_V_per_m2": -0.7, "asymmetry": 0.0, "Vzz_axis": "along c", "isotope": "55Mn", "quadrupole_coupling_size_MHz": 5.61, "highest_NQR_line_MHz": 1.68}, "Fe": {"Vzz_1e21_V_per_m2": -1.08, "asymmetry": 0.0}, "Rh1": {"Vzz_1e21_V_per_m2": -0.42, "asymmetry": 0.0}, "Rh2": {"Vzz_1e21_V_per_m2": null}, "Rh3": {"Vzz_1e21_V_per_m2": -1.28, "asymmetry": 0.0}, "Rh4": {"Vzz_1e21_V_per_m2": -0.8, "asymmetry": 0.52}}}, "ground_state": {"method": "r²SCAN", "program": "dft", "energy_above_hull_meV_per_atom": 20, "magnetic_order": "antiferromagnetic"}, "notes_on_the_results": {"notes": ["In 10²¹ V/m², Vzz comes out as +0.57 (asymmetry 0.87) at Rh2. That isn't given as a value, since it changes much with the k-points.", "By Löwdin's projections, Mn's d orbitals hold 5.51 electrons, and dxy + dx²−y² − (dxz + dyz)/2 − dz² is −0.04, with z along the axis of Vzz. These counts move charge from anions to cations, so they compare only between sites with like neighbours, and to about 0.03 electron. A positive imbalance makes Vzz more positive, but uneven p orbitals, which aren't counted, often outweigh it.", "At Fe, Rh1, Rh3 and Rh4, a coarser mesh of k-points may change the gradient by up to a quarter, or by 0.04 × 10²¹ V/m² where it is small.", "Where the asymmetry is near 1, Vzz's sign and axis say little."]}, "run_times": {"this_property": ["r²SCAN single point with electric field gradients, 2 runs (24 atoms, spin-polarised): 46 s (324 k-points) and 73 s (576 k-points) on 16 vCPUs (AMD EPYC).", "r²SCAN single point (24 atoms, 324 k-points, spin-polarised): 58 s on 16 vCPUs (AMD EPYC).", "Together these used 47 vCPU-minutes."]}}